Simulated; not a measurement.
{"title": "On bare bixbyite In₂O₃(111), one In atom takes 3 Cl and then 1 en", "sort": "ligand addition", "process": "A model of a step in thermal atomic layer etching. Materials and reagents are varied systematically, so this pair needn't be a known or workable etch.", "surface": "bare bixbyite In₂O₃(111). The reacting atom is one of the top In atoms, chosen for its low coordination. It starts with 5 O as neighbours.", "notation": "Each energy is that of its equation's right side less the left, so it's negative where energy is released. What isn't in square brackets is a gas. en is ethylenediamine.", "series": [{"series": "On oxides, a metal atom takes 3 Cl and then 1 en", "what_changes": "the surface", "here": "bare bixbyite In₂O₃(111)"}, {"series": "On the (111) face of a bixbyite oxide, a metal atom takes 3 Cl and then 1 en", "what_changes": "the compound", "here": "In₂O₃"}, {"series": "On bare bixbyite In₂O₃(111), one In atom takes 3 Cl and then 1 of a neutral base", "what_changes": "the ligand", "here": "en"}], "method": {"slab": "The slab was cut from the bulk crystal, with 3 trilayers, of which the lowest is held. Its back is bare and relaxed. For this record DFT relaxed all but the 40 held atoms of the slab's 120 (In₄₈O₇₂), in a periodic cell of 14.32 by 14.32 Å at 120° (1.78 nm²) that is 27.5 Å high.", "dft": "Plane-wave PAW DFT in our DFT code, with a cutoff of 570 eV (around which the plane waves fade out), the Γ point alone, Gaussian smearing of 0.02 eV and a dipole correction. Each gas is one molecule in a box, at the same cutoff. Structures were converged on r²SCAN+rVV10's own forces, to 0.03 eV/Å unless a doubt says otherwise, by our optimiser, in which a learned potential only chooses the next point. Each energy is then a single point with a search for lower electronic states, magnetic ones included. The values in HSE06-D3(BJ), rev-vdW-DF2, RPBE and ωB97M-V are such single points on r²SCAN+rVV10's structures, and not those methods' own minima or saddles. RPBE has no dispersion term, so can put a state that dispersion binds, as it does a large adsorbed molecule, far too high.", "search": "Each changed surface was searched with the potential PET-MAD-S 1.6, learned from r²SCAN without spin, with D3(BJ) added, in 480 to 816 relaxations from random starts, short hot dynamics, ligands placed anew, hops of anions and hops of protons. Only forms in which every ligand is whole and bonded to the reacting atom, and no other metal atom has moved by over 1.6 Å, were counted. Those counts include a deeper search, from new starts and with more moves of anions, for the surface with 3 Cl on its In atom and 3 H on its O atoms, the surface with 3 Cl and 1 en on its In atom and 3 H on its O atoms and the surface without its In atom and with 3 H in its place. Some of its starts had the Cl and OH where other ligands' searches had put them. The vacancy was also searched without the limit on moves, which gained 0.1 eV at most. More starts were then made from these states' forms and their relatives' (with other ligands, or more or fewer, on this slab or a like one), and most were first relaxed and ranked with a second learned potential. Such a start led DFT to the given form of [the surface with 3 Cl on its In atom and 3 H on its O atoms]. This record's counts and times leave out that ranking, and the starts that weren't kept. Molecules' shapes and spins were searched with the learned potential OrbMol-v2. DFT relaxed the lowest one or few of each, and its own lowest is given. A lower form may exist.", "crystal": "The bulk crystal is In₂O₃ in the space group Ia-3, relaxed in r²SCAN+rVV10, with a 3×3×3 mesh of k-points."}, "known_errors": ["This sort of step hasn't been checked against measurements on surfaces.", "A search with twice the effort and another seed led DFT to a form of one of the changed surfaces over 0.1 eV lower in 11 of 46 repeated cases (by up to 1.33 eV). Those repeats were made without any deeper search. On halides, slabs with 1.5 to 2.1 times the atoms changed 12 cases' energies by 0.076 eV on average (2.1% of their mean size), and by at most 0.22. VASP, on the same structures and where it found the same total moments, changed 26 cases' energies by 0.035 eV on average (1.3% of their mean size), and by at most 0.18. A finer k-mesh changed 24 cases' energies by 0.007 eV on average (0.2% of their mean size), and by at most 0.08.", "With two or more ligands on the atom, one search alone can miss a far lower form. ", "Molecules and crystals passed our check of the changes between like cases, against measured or tabulated enthalpies, which include the vibrations that these energies lack. r²SCAN+rVV10's mean errors, with their shares of the enthalpies' mean size, were 0.17 eV (5%) for 19 sublimations of halides, 0.10 eV (9%) for 13 gaseous dimers and adducts, 0.31 eV (33%) for 9 gas reactions that each exchange two to four F for Cl (half of it from InF₃ alone) and 0.33 eV (35%) for 4 reactions that form gaseous acetylacetonates. In the first two groups its values mostly lie above the enthalpies. On r²SCAN+rVV10's structures the four shares were 4, 8, 50 and 52% in HSE06-D3(BJ); 11, 10, 39 and 46% in rev-vdW-DF2; 43, 42, 41 and 53% in RPBE; 4, 5, 35 and 24% in ωB97M-V.", "Energies are electronic ones, extrapolated to no smearing, with no zero-point, thermal or entropy terms and no spin–orbit coupling. They hold for this slab and coverage, and the slab's size wasn't varied for this case.", "These are differences between minima. No barrier was calculated, nor any decomposition of the ligands, and each gas is the one written molecule, though some would condense or form larger ones."], "values": [{"quantity": "energy to take up the last ligand", "definition": "[the surface with 3 Cl on its In atom and 3 H on its O atoms] + en → [the surface with 3 Cl and 1 en on its In atom and 3 H on its O atoms]", "eV": {"r²SCAN+rVV10": -1.68, "HSE06-D3(BJ)": -1.81, "rev-vdW-DF2": -1.77, "RPBE": -1.46, "ωB97M-V": -1.62}, "agreement": "The 4 methods with dispersion agree on the sign, and span 0.19 eV, or 11% of r²SCAN+rVV10's value. RPBE, without dispersion, has the same sign as r²SCAN+rVV10."}, {"quantity": "energy for the atom to leave with its ligands", "definition": "[the surface with 3 Cl and 1 en on its In atom and 3 H on its O atoms] → [the surface without its In atom and with 3 H in its place] + InCl₃(en)", "eV": {"r²SCAN+rVV10": 3.69, "HSE06-D3(BJ)": 3.75, "rev-vdW-DF2": 3.14, "RPBE": 1.41, "ωB97M-V": 3.7}, "agreement": "The 4 methods with dispersion agree on the sign, and span 0.61 eV, or 17% of r²SCAN+rVV10's value. RPBE, without dispersion, has the same sign as r²SCAN+rVV10."}, {"quantity": "energy of the whole removal from this site", "definition": "[the starting surface] + 3 HCl + en → [the surface without its In atom and with 3 H in its place] + InCl₃(en)", "eV": {"r²SCAN+rVV10": -3.23, "HSE06-D3(BJ)": -3.25, "rev-vdW-DF2": -2.95, "RPBE": -2.72, "ωB97M-V": -3.19}, "agreement": "The 4 methods with dispersion agree on the sign, and span 0.30 eV, or 9% of r²SCAN+rVV10's value. RPBE, without dispersion, has the same sign as r²SCAN+rVV10."}, {"quantity": "energy of the whole removal from the bulk crystal", "definition": "[one In atom's share of the bulk crystal] + 3 HCl + en → InCl₃(en) + 1.5 H₂O", "eV": {"r²SCAN+rVV10": -2.0, "HSE06-D3(BJ)": -2.11, "rev-vdW-DF2": -2.03, "RPBE": -2.41, "ωB97M-V": -2.01}, "agreement": "The 4 methods with dispersion agree on the sign, and span 0.11 eV, or 5% of r²SCAN+rVV10's value. RPBE, without dispersion, has the same sign as r²SCAN+rVV10."}], "notes": ["In the search for the surface with 3 Cl on its In atom and 3 H on its O atoms, the learned potential met a form 0.98 eV below the given one, in which a ligand was no longer bonded to the reacting atom, and which DFT didn't calculate. That form was passed over, so the state may be metastable.", "With 3 Cl, 3 of the surface's own O have changed site. That state's energy includes this, on which the methods can differ much.", "With 3 Cl, a ligand is mainly bonded to a neighbouring In atom.", "In the search for the surface with 3 Cl and 1 en on its In atom and 3 H on its O atoms, the learned potential met a form 0.64 eV below its own lowest, in which a ligand was no longer bonded to the reacting atom, and which DFT didn't calculate. That form was passed over, so the state may be metastable.", "With 3 Cl and 1 en, the In atom has moved 4.9 Å from its site, and is already partly removed."], "states": {"about": "All of these are r²SCAN+rVV10's, unless a key names another method. An atom's number is its place in the cell, and a bonded neighbour is any atom within about 1.3 times the sum of the covalent radii. A slab's gap and edges are those of the whole thin slab at its k-points, surface states and underside included, so they aren't the material's own. Where a molecule has no bound empty level, its LUMO is a state of its box. The dipole is the whole cell's, and is positive where its positive end is on top. Numbers differ from state to state. Positions are those of the reacting atom, its ligands and their bonded neighbours, or of the atoms around a vacancy, with the vacuum along +z.", "each": [{"state": "the starting surface", "formula": "In₄₈O₇₂", "bonded_neighbours_Å": {"In107": "O116 2.10, O78 2.13, O109 2.13, O110 2.15, O89 2.30"}, "bonds_that_tie_it_to_the_surface_Å": {"In107": [2.1, 2.13, 2.13, 2.15, 2.3]}, "bader_charges_e": {"In107": 1.91}, "gap_eV": {"r²SCAN+rVV10": 1.42, "HSE06-D3(BJ)": 2.39}, "band_edges_from_the_vacuum_eV": {"r²SCAN+rVV10": {"highest_filled": -6.51, "lowest_empty": -5.09}, "HSE06-D3(BJ)": {"highest_filled": -7.19, "lowest_empty": -4.8}}, "dipole_e_Å": 0.0, "positions_Å": "O78 5.51 3.12 10.99; O89 3.23 4.23 12.35; In107 5.17 3.21 13.09; O109 6.97 2.15 13.48; O110 5.53 5.29 13.48; O116 3.66 1.83 13.58"}, {"state": "the surface with 3 Cl on its In atom and 3 H on its O atoms", "formula": "In₄₈H₃O₇₂Cl₃", "other_starts_relaxed_by_dft_lie_higher_by_eV": [0.63, 0.97, 0.97, 1.12, 1.3, 1.31, 1.39], "bonded_neighbours_Å": {"In107": "O110 2.00, O78 2.12, O89 2.14, Cl124 2.54, Cl125 2.68", "H121": "O109 0.96", "H122": "O116 0.96", "H123": "O118 0.96"}, "bonds_that_tie_it_to_the_surface_Å": {"In107": [2.0, 2.12, 2.14]}, "ligands'_bonds_to_metal_atoms_Å": ["Cl: Cl124–In93 2.80, Cl124–In105 2.70, Cl124–In107 2.54", "Cl: Cl125–In102 2.52, Cl125–In107 2.68", "Cl: Cl126–In99 2.52, Cl126–In106 2.82, Cl126–In107 3.08"], "rise_from_its_starting_place_Å": 0.02, "bader_charges_e": {"In107": 1.84, "Cl124": -0.61, "Cl125": -0.64, "Cl126": -0.65, "sum over the ligands": -1.89}, "gap_eV": {"r²SCAN+rVV10": 1.5, "HSE06-D3(BJ)": 2.49}, "dipole_e_Å": 0.3}, {"state": "the surface with 3 Cl and 1 en on its In atom and 3 H on its O atoms", "formula": "In₄₈C₂H₁₁N₂O₇₂Cl₃", "other_starts_relaxed_by_dft_lie_higher_by_eV": [0.08, 0.29, 0.56, 0.77], "bonded_neighbours_Å": {"In107": "O113 2.18, N130 2.27, N127 2.29, Cl124 2.40, Cl125 2.60, Cl126 2.67", "H121": "O109 0.99", "H122": "O116 0.97", "H123": "O110 0.97"}, "bonds_that_tie_it_to_the_surface_Å": {"In107": [2.18]}, "ligands'_bonds_to_metal_atoms_Å": ["Cl: Cl124–In107 2.40", "Cl: Cl125–In96 2.56, Cl125–In107 2.60", "Cl: Cl126–In99 2.53, Cl126–In107 2.67", "en: N127–In107 2.29, N130–In107 2.27"], "rise_from_its_starting_place_Å": 2.63, "bader_charges_e": {"In107": 1.78, "Cl124": -0.65, "Cl125": -0.66, "Cl126": -0.66, "N127": -1.17, "N130": -1.14, "sum over the ligands": -1.71}, "gap_eV": {"r²SCAN+rVV10": 1.5, "HSE06-D3(BJ)": 2.49}, "band_edges_from_the_vacuum_eV": {"r²SCAN+rVV10": {"highest_filled": -6.49, "lowest_empty": -4.99}, "HSE06-D3(BJ)": {"highest_filled": -7.2, "lowest_empty": -4.71}}, "dipole_e_Å": 0.03, "positions_Å": "In96 5.37 -2.80 12.69; In99 7.21 0.01 12.88; In107 5.39 -0.87 15.72; O109 7.00 2.19 13.30; O110 5.51 5.58 13.56; O113 5.26 -0.72 13.55; O116 3.59 1.79 13.65; H121 6.47 2.57 12.55; H122 4.21 2.33 13.14; H123 5.48 4.65 13.31; Cl124 5.91 -1.35 18.01; Cl125 5.05 -3.39 15.16; Cl126 7.97 -0.42 15.25; N127 3.17 -0.68 16.26; C128 2.83 0.71 16.64; C129 4.06 1.50 17.06; N130 5.12 1.35 16.04; H131 3.08 -1.31 17.05; H132 2.53 -0.98 15.50; H133 2.37 1.17 15.76; H134 2.09 0.73 17.44; H135 3.78 2.55 17.20; H136 4.46 1.12 18.00; H137 5.99 1.79 16.32; H138 4.80 1.76 15.15"}, {"state": "en", "formula": "C₂H₈N₂", "other_starts_relaxed_by_dft_lie_higher_by_eV": [0.15], "bader_charges_e": {"N4": -1.04}}, {"state": "the surface without its In atom and with 3 H in its place", "formula": "In₄₇H₃O₇₂", "other_starts_relaxed_by_dft_lie_higher_by_eV": [0.07, 0.17], "bonded_neighbours_Å": {"H120": "O108 1.00", "H121": "O109 0.97", "H122": "O115 0.96", "O108": "H120 1.00, In106 2.19, In99 2.20", "O78": "In60 2.15, In55 2.18, In63 2.21", "O89": "In102 2.10, In105 2.11, In63 2.19", "O109": "H121 0.97, In104 2.14, In102 2.18", "O115": "H122 0.96, In93 2.16, In105 2.16"}, "gap_eV": {"r²SCAN+rVV10": 1.46, "HSE06-D3(BJ)": 2.44}, "dipole_e_Å": 0.03, "positions_Å": "O78 5.58 3.09 11.04; O89 3.15 4.25 12.43; O108 6.95 2.18 13.29; O109 5.50 5.57 13.58; O115 3.37 1.67 13.91; H120 6.40 2.57 12.55; H121 5.46 4.63 13.36; H122 4.22 2.13 13.91"}, {"state": "InCl₃(en)", "formula": "InC₂H₈N₂Cl₃", "bonded_neighbours_Å": {"In1": "N8 2.36, N5 2.39, Cl3 2.38, Cl4 2.38, Cl2 2.38"}, "bader_charges_e": {"In1": 1.7, "Cl2": -0.65, "Cl3": -0.64, "Cl4": -0.66, "N5": -1.1, "N8": -1.11}, "homo_lumo_gap_eV": {"r²SCAN+rVV10": 5.18, "HSE06-D3(BJ)": 5.99}, "positions_Å": "In1 8.36 7.79 9.13; Cl2 7.11 5.92 8.35; Cl3 9.55 6.97 11.01; Cl4 7.01 9.74 9.35; N5 10.23 9.25 8.94; C6 10.28 9.88 7.62; C7 10.06 8.82 6.55; N8 8.80 8.12 6.84; H9 11.08 8.75 9.17; H10 10.07 9.92 9.68; H11 9.47 10.61 7.58; H12 11.22 10.40 7.43; H13 10.08 9.27 5.56; H14 10.86 8.08 6.60; H15 8.73 7.21 6.39; H16 7.99 8.67 6.54"}, {"state": "HCl", "formula": "HCl", "bonded_neighbours_Å": {"H1": "Cl2 1.28"}, "bader_charges_e": {"H1": 0.29, "Cl2": -0.29}}, {"state": "H₂O", "formula": "H₂O", "bonded_neighbours_Å": {"H1": "O2 0.96"}, "bader_charges_e": {"H1": 0.57, "O2": -1.14}}]}, "run_times": ["r²SCAN+rVV10 relaxation in our DFT code, with the learned potential PET-MAD choosing the steps, 22 runs (120 to 138 atoms): 43 to 179 s each on 16 vCPUs (AMD EPYC, AMD EPYC 9755, Intel Xeon).", "r²SCAN+rVV10 single point in our DFT code, with a search for lower electronic states, 22 runs (120 to 138 atoms): 70 to 396 s each on 16 vCPUs (AMD EPYC, AMD EPYC 9755, Intel Xeon).", "search for low forms with the learned potential PET-MAD and D3(BJ), 22 runs (122 to 150 atoms): 722 to 8,213 s each on 16 vCPUs (AMD EPYC, Intel Xeon).", "search for low forms with the learned potential PET-MAD and D3(BJ), 2 runs (120 to 122 atoms): 1,525 to 2,192 s each on 32 vCPUs (AMD EPYC).", "rev-vdW-DF2 single point in our DFT code, with a search for lower electronic states, 5 runs (120 to 138 atoms): 56 to 156 s each on 16 vCPUs (AMD EPYC, AMD EPYC 9755, Intel Xeon).", "RPBE single point in our DFT code, with a search for lower electronic states, 5 runs (120 to 138 atoms): 35 to 127 s each on 16 vCPUs (AMD EPYC, AMD EPYC 9755, Intel Xeon).", "HSE06-D3(BJ) single point in our DFT code, with a search for lower electronic states, 3 runs (120 to 126 atoms): 15 to 19 s each on one H100.", "ωB97M-V single point in our DFT code, with a search for lower electronic states, 2 runs (120 to 122 atoms): 31 to 50 s each on one H200.", "ωB97M-V single point in our DFT code, with a search for lower electronic states, 2 runs (122 to 126 atoms): 39 s each on one H100.", "HSE06-D3(BJ) single point in our DFT code, with a search for lower electronic states (138 atoms): 708 s on 16 vCPUs (Intel Xeon).", "ωB97M-V single point in our DFT code, with a search for lower electronic states (138 atoms): 2,860 s on 16 vCPUs (AMD EPYC 9755).", "search for a molecule's low forms with the learned potential OrbMol-v2, 4 runs (2 to 16 atoms): 8 to 38 s each on 8 vCPUs (AMD EPYC).", "r²SCAN+rVV10 relaxation of a molecule in our DFT code, with the learned potential OrbMol-v2 choosing the steps, 5 runs (2 to 16 atoms): 13 to 160 s each on 16 vCPUs (AMD EPYC, Intel Xeon).", "r²SCAN+rVV10 single point of a molecule in our DFT code, with a search for lower electronic states, 5 runs (2 to 16 atoms): 32 to 52 s each on 8 vCPUs (AMD EPYC).", "rev-vdW-DF2 single point of a molecule in our DFT code, with a search for lower electronic states, 4 runs (2 to 16 atoms): 18 to 103 s each on 8 vCPUs (AMD EPYC, Intel Xeon).", "RPBE single point of a molecule in our DFT code, with a search for lower electronic states, 4 runs (2 to 16 atoms): 9 to 22 s each on 8 vCPUs (AMD EPYC).", "HSE06-D3(BJ) single point of a molecule in our DFT code, with a search for lower electronic states, 3 runs (2 to 12 atoms): 17 to 32 s each on 8 vCPUs (AMD EPYC).", "ωB97M-V single point of a molecule in our DFT code, with a search for lower electronic states, 3 runs (2 to 12 atoms): 60 to 86 s each on 8 vCPUs (AMD EPYC).", "HSE06-D3(BJ) single point in our DFT code, with a search for lower electronic states (122 atoms): 17 s on one H200.", "HSE06-D3(BJ) single point of a molecule in our DFT code, with a search for lower electronic states (16 atoms): 145 s on 16 vCPUs (Intel Xeon).", "ωB97M-V single point of a molecule in our DFT code, with a search for lower electronic states (16 atoms): 247 s on 16 vCPUs (Intel Xeon).", "r²SCAN+rVV10 single point of the bulk crystal in our DFT code, with a search for lower electronic states (40 atoms): 20 s on 16 vCPUs (AMD EPYC).", "rev-vdW-DF2 single point of the bulk crystal in our DFT code, with a search for lower electronic states (40 atoms): 20 s on 16 vCPUs (Intel Xeon).", "RPBE single point of the bulk crystal in our DFT code, with a search for lower electronic states (40 atoms): 14 s on 16 vCPUs (Intel Xeon).", "HSE06-D3(BJ) single point of the bulk crystal in our DFT code, with a search for lower electronic states (40 atoms): 23 s on one H100.", "ωB97M-V single point of the bulk crystal in our DFT code, with a search for lower electronic states (40 atoms): 45 s on one H200."]}